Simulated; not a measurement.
{"formula": "La3IrAl3Ge2", "space_group": "P-62m", "property": "plasma frequency and Fermi velocity", "method": {"name": "r²SCAN", "program": "The DFT code and BoltzTraP2 26.3.1", "known_error": "In our tests on 28 metals, its plasma frequencies missed the measured ones by 13% in the median and were mostly too high, most of all in the magnets Fe and FeSn, at 1.7 and 2.6 times the measured."}, "notes": ["BoltzTraP2 interpolated the bands from 96 irreducible k-points. The sums over the Fermi surface are at 300 K, without spin–orbit coupling. The plasma frequency is Drude's, unscreened. All electrons are taken to have one mean free path λ, which isn't calculated. Correlations that make electrons heavier are left out."], "structure": {"cell": {"a": 7.327, "c": 4.368}, "sites": [["La", "3f", 0.4112, 0, 0], ["Ir", "1a", 0, 0, 0], ["Al", "3g", 0.7841, 0, 0.5], ["Ge", "2d", "1/3", "2/3", 0.5]], "relaxed_in": "r²SCAN", "starting_structure": "a calculated one from the Alexandria database"}, "values": {"plasma_frequency_eV": 2.44, "rms_fermi_velocity_1e5_m_per_s": 4.34, "resistivity_times_mean_free_path_1e-16_ohm_m2": 36.6, "lowest_plasma_frequency_eV": 2.17, "highest_plasma_frequency_eV": 2.91, "resistivity_times_mean_free_path_along_best_axis_1e-16_ohm_m2": 23.5, "resistivity_times_mean_free_path_along_worst_axis_1e-16_ohm_m2": 50.7}, "ground_state": {"method": "r²SCAN", "program": "dft", "energy_above_hull_meV_per_atom": 50, "magnetic_order": "none"}, "notes_on_the_results": {"notes": ["The plasma frequency is 2.17 eV in the ab plane and 2.91 along c, with a root mean square of 2.44. On their own k-mesh, these sums have 0.27 states per eV and atom at the Fermi level.", "The resistivity times λ is 50.7 × 10⁻¹⁶ Ω m² in the ab plane and 23.5 along c, with a harmonic mean of 36.6."]}, "run_times": {"this_property": ["r²SCAN single point with band energies, 2 runs (9 atoms, 243 k-points): 21 s (bands at 48 k-points) and 21 s (bands at 96 k-points) on 4 vCPUs.", "r²SCAN single point with band energies (9 atoms, 243 k-points, bands at 320 k-points): 17 s on 16 vCPUs (AMD EPYC).", "BoltzTraP2, band interpolation and Boltzmann transport, 2 runs (9 atoms, 5 bands): 4 s (48 irreducible k-points) and 4 s (96 irreducible k-points) on 4 vCPUs (Intel Xeon).", "Together these used 7.9 vCPU-minutes."]}}